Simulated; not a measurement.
{"formula": "RbPbCl3", "space_group": "Pm-3m", "property": "Bader charges", "method": {"name": "r²SCAN+rVV10, with Bader's analysis of the density", "program": "our DFT code", "known_error": "In our tests on over 100 crystals, our DFT code's and VASP's mean charges of an element differed by 0.01 e in the median, and by about 0.3 e at most, in perchlorates, where our DFT code's match a calculation with all the electrons."}, "notes": ["A Bader charge is not an oxidation state: in a salt it's usually smaller, and in an alloy it also counts how the atoms share the space.", "Our own script averages the atoms' charges, and gives any maximum of the density on a bond between two like atoms of a non-metal or metalloid to those atoms.", "The values leave out spin–orbit coupling.", "The remaining notes are on the crystal's structure and ground state.", "Without spin–orbit coupling, the gap in r²SCAN+rVV10 of a halide of Tl or Pb is typically about 10% too narrow.", "With spin–orbit coupling a gap in r²SCAN+rVV10 is usually too narrow, so it needn't be nearer the real one than the gap without."], "caution": "The crystal's structure or ground state is in some doubt; see the notes after the results.", "values": {"mean_charges_e": {"Rb": 0.92, "Pb": 1.32, "Cl": -0.75}, "mean_basin_volumes_Å3": {"Rb": 35.2, "Pb": 22.6, "Cl": 38.3}}, "structure": {"cell": {"a": 5.612}, "sites": [["Rb", "1a", 0, 0, 0], ["Pb", "1b", 0.5, 0.5, 0.5], ["Cl", "3c", 0, 0.5, 0.5]], "relaxed_in": "r²SCAN+rVV10", "starting_structure": "a calculated one from the Materials Cloud three-dimensional crystals database, as copied in the data set Massive Atomic Diversity"}, "ground_state": {"method": "r²SCAN+rVV10", "program": "our DFT code", "energy_above_hull_meV_per_atom": 91, "magnetic_order": "none"}, "notes_on_the_results": {"notes": ["The basins leave out 2% of the cell, where the density is under 0.001 electrons per bohr³.", "The remaining notes are on the crystal's structure and ground state.", "Another structure of this formula, one built by analogy with a form of RbPbI₃, in space group Pnma, lies 72 meV per atom below the crystal."]}, "run_times": {"this_property": ["Our DFT code, r²SCAN+rVV10 single point with Bader charges (5 atoms, 256 k-points): 7 s on 4 vCPUs (AMD EPYC)."]}}